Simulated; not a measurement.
{"formula": "AuCN", "space_group": "P6mm", "property": "relaxed structure and formation energy", "method": {"name": "r²SCAN+rVV10", "program": "dft", "known_error": "On crystals of molecules or chains in our tests, it missed measured formation enthalpies by 0.07 eV per atom and volumes by 3% on average. Its competing phases and elements may have used one too. Put on one zero, their energies agreed within 0.13 meV per atom in nine of ten, but about one magnetic run in fifty ended in another state."}, "notes": ["The values with spin–orbit coupling rest on a further run, with no atom moved. All the others leave it out.", "The hull is built from a list of measured and predicted phases of these elements, in the same method. Most of those were relaxed by a learned potential and then loosely by DFT, which in a few left the potential's cell as it was.", "In our tests the cohesive energies of 22 transition metals missed by 0.4 eV per atom on average, and a compound carries its elements' errors in proportion.", "The formation energy is relative to fcc Au, graphite and N₂ molecules.", "Our list of phases has no other structure of this formula, so none was compared.", "With spin–orbit coupling a gap in r²SCAN+rVV10 is usually too narrow, so it needn't be nearer the real one than the gap without."], "caution": "Some of these results are doubtful; see the notes after them.", "structure": {"cell": {"a": 3.325, "c": 5.073}, "sites": [["Au", "1a", 0, 0, 0], ["C", "1a", 0, 0, 0.3804], ["N", "1a", 0, 0, 0.6082]], "relaxed_in": "r²SCAN+rVV10", "before_relaxation": {"source": "a calculated one from the Materials Project", "space_group": "P6mm", "cell": {"a": 3.662, "c": 5.113}, "sites": [["Au", "1a", 0, 0, 0], ["C", "1a", 0, 0, 0.3801], ["N", "1a", 0, 0, 0.6084]]}}, "values": {"formation_energy_eV_per_atom": 0.38, "energy_above_hull_meV_per_atom": 396, "cohesive_energy_eV_per_atom": 5.06, "band_gap_eV": 1.0, "gap_is_direct": false, "least_direct_gap_eV": 1.43, "density_g_per_cm3": 7.62, "volume_Å3_per_atom": 16.19, "magnetic_order": "none", "formation_energy_with_spin_orbit_eV_per_atom": 0.384, "band_gap_with_spin_orbit_eV": 0.86, "least_direct_gap_with_spin_orbit_eV": 1.17, "dimensions_of_bonding": 1, "is_polar": true, "nearest_neighbours_Å": {"C–N": 1.16, "Au–C": 1.93}, "neighbours": {"Au": "1 C at 1.93 Å and 1 N at 1.99 Å (C–Au–N 180°)", "C": "1 N at 1.16 Å and 1 Au at 1.93 Å (N–C–Au 180°)", "N": "1 C at 1.16 Å and 1 Au at 1.99 Å (C–N–Au 180°)"}, "shortest_distances_of_other_pairs_Å": {"Au–Au": 3.33}, "lowest_mixture_of_other_formulas": [{"formula": "N2", "space_group": "P4_2/mnm", "share_of_atoms": 0.333, "formation_energy_eV_per_atom": -0.047, "structure_is_from": "the Materials Project"}, {"formula": "Au", "share_of_atoms": 0.333}, {"formula": "C", "share_of_atoms": 0.333}], "energy_above_that_mixture_meV_per_atom": 396}, "measured": ["Measured: density 7.2 g/cm³ (hexagonal, 298 K).", "Measured: density 7.122 g/cm³."], "notes_on_the_results": {"notes": ["DFT reaches this structure both by itself and after a learned potential has taken the relaxation's first steps. No distortion of lower symmetry was looked for, except any that an order of spins or orbitals brings, so the crystal may be unstable against one.", "The strongest bonds, judged by their lengths, form chains, and the shortest contact between those is Au–Au at 3.33 Å.", "The relaxed crystal is itself among the listed phases, one from the Materials Project, and the Materials Project or the COD lists a sample in its space group.", "No moments survive from a start with parallel spins.", "The band gap is indirect, from M to L. The least direct gap lies at L.", "At its size, the gap in r²SCAN+rVV10 is typically 20 to 40% too narrow, by our tests, and can be under half the real one."]}, "run_times": {"relaxation_and_ground_state": ["r²SCAN+rVV10 single point, 3 runs (3 atoms): from 4 s (144 k-points) to 7 s (245 k-points, spin-polarised) on 4 vCPUs (AMD EPYC), summing to 18 s.", "r²SCAN+rVV10 relaxation, 5 runs (3 atoms): from 5 s (144 k-points, 5 steps) to 12 s (968 k-points, 6 steps) on 4 vCPUs (AMD EPYC), summing to 39 s.", "r²SCAN+rVV10 single point with band energies, 2 runs (3 atoms, 245 k-points): 5 s (bands at 36 k-points) and 6 s (bands at 114 k-points) on 4 vCPUs (AMD EPYC).", "r²SCAN+rVV10+SOC single point with band energies, 2 runs (3 atoms, 144 k-points): 6 s (bands at 9 k-points) and 8 s (with a search for the band edges over many further k-points) on 4 vCPUs (AMD EPYC).", "Together these used 5.5 vCPU-minutes."]}}